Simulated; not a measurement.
{"formula": "VCl3", "space_group": "P-1", "property": "an error bar on a formation energy", "method": {"name": "BEEF-vdW's ensemble, starting from the crystal as relaxed in r²SCAN+U+rVV10 (U = 1 eV on V)", "program": "VASP 6.6.1", "settings": {"compare": "elements"}, "run_in": "BEEF-vdW", "as_run": ["Energies in BEEF-vdW, by VASP. Each spread is one standard deviation over its ensemble of functionals, with the structures and densities held.", "The crystal was relaxed again in BEEF-vdW, from its ground state's magnetic order, and its volume grew by 10.3%."], "by_quantity": ["formation energy: BEEF-vdW, with its ensemble's spread"], "in_general": "The crystal, its elements and competing phases are relaxed in BEEF-vdW, which has an ensemble of variants (Wellendorff et al., 2012). All variants are GGAs with the same dispersion, so their spread misses shared errors. Of our 124 nonmagnetic compounds, 65% had a measured enthalpy within one spread. BEEF-vdW's formation enthalpies averaged 0.18 eV per atom too shallow for insulators, 0.12 for carbides, nitrides and borides, and about right for intermetallics. VASP gives the energies, their parts, forces and stresses, and ASE makes the ensemble's members from the parts. Our own scripts step the structures to their minima, take differences between phases, and work out the members' spread and shares."}, "notes": ["Energies in BEEF-vdW, by VASP. Each spread is one standard deviation over its ensemble of functionals, with the structures and densities held.", "It wasn't set against any competing phase.", "BEEF-vdW is run without the Hubbard U that the ground state had on V, so a partly filled shell's gap may shrink or close.", "All the ensemble's functionals are GGAs, so its spread leaves out what a U or exact exchange would do to d or f electrons with moments. Our 124 test compounds had no moments."], "caution": "Some of these results are doubtful; see the notes after them.", "structure": {"cell": {"a": 6.045, "b": 6.046, "c": 6.729, "alpha": 64.07, "beta": 63.37, "gamma": 61.17}, "sites": [["V", "2i", 0.1708, 0.171, 0.0005], ["Cl", "2i", 0.0661, 0.4189, 0.2364], ["Cl", "2i", 0.2229, 0.9326, 0.7671], ["Cl", "2i", 0.4251, 0.7763, 0.2366]], "relaxed_in": "r²SCAN+U+rVV10 (U = 1 eV on V)", "starting_structure": "a measured one from the Crystallography Open Database"}, "values": {"formation_energy_in_BEEF-vdW_in_eV_per_atom": "-1.404 (relaxed again to a volume 10% larger than its ground state's)", "spread_of_the_formation_energy_over_BEEF-vdW's_ensemble_in_eV_per_atom": "0.215 (relaxed again to a volume 10% larger than its ground state's)"}, "notes_on_the_results": {"notes": ["The crystal was relaxed again in BEEF-vdW, from its ground state's magnetic order, and its volume grew by 10.3%.", "Formation energy: −1.404 eV per atom, with a spread of 0.215, from bcc V (space group Im-3m) and Cl₂ molecules.", "In BEEF-vdW the crystal relaxed again to a volume 10% larger than its ground state's. So a difference from a value for the ground state's structure may be partly the structure's."], "on_the_method": {"uncertainty_of_the_calculation": {"formation energy": "0.22 eV per atom"}}}, "run_times": {"this_calculation": ["VASP, BEEF-vdW single point, 2 runs (16 atoms, spin-polarised): 75 s (18 k-points, light settings) and 9.7 min (96 k-points) on 32 vCPUs (AMD EPYC).", "The learned potential PET-OMat, finite-difference Hessian to precondition DFT's relaxation, 2 runs (16 atoms): 11 to 12 s each on 4 vCPUs (AMD EPYC).", "VASP, BEEF-vdW relaxation, 2 runs (16 atoms, spin-polarised): 20 min (75 k-points, 3 steps) and 28 min (32 k-points, 7 steps) on 32 vCPUs (AMD EPYC).", "VASP, BEEF-vdW single point with its error ensemble (16 atoms, 75 k-points, spin-polarised): 8.2 min on 32 vCPUs (AMD EPYC).", "VASP, BEEF-vdW single point with its error ensemble, 2 runs: 22 s (1 atom, 20×20×20 k-mesh) and 2.6 min (2 atoms, 1 k-point) on 16 vCPUs.", "Together these used 37 vCPU-hours."]}}